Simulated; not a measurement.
{"fragment": "Rh(CH2CHCH2)2(CH2CHCH)", "formula": "RhC9H14", "face": "Rh(211)", "about": "Part of a network of reactions for the thermal atomic layer deposition of Rh on itself. The slab was cut from the crystal at rev-vdW-DF2's lattice (a = 3.811 Å), and is 8.4 Å thick, with its lowest 50% of atoms held. It has (111) terraces three atoms wide, between (100) steps. In rev-vdW-DF2's tests of this slab with Cl, CO and an adatom, a finer k-mesh than the energies' moved an energy of adsorption by up to 0.02 eV (1.3%), a wider cell (where the site was the same) by 0.006 eV (0.4%), and more held layers by 0.03 eV (1.7%), where the percentages are of those energies' mean size. The clean slab has no moment in rev-vdW-DF2, but r²SCAN+rVV10 has a magnetic state that is 2 meV an atom lower, which isn't used.", "method": "Plane-wave PAW DFT. rev-vdW-DF2 made the structures and vibrations, from starts that learned potentials proposed, and r²SCAN+rVV10, optB88-vdW and RPBE are single points on those structures. optB88-vdW is close kin to rev-vdW-DF2, so their agreement shows little, and RPBE has no dispersion, so it binds large fragments too weakly. A star marks what is adsorbed. Each fragment is alone in its cell on a clean face, where a film that grows is crowded and rough. Energies are electronic, with no zero-point energy unless they say so. The slab is Rh120, with its lowest 60 atoms held, in a cell of 1.78 nm² by 25 Å, with a dipole correction. Its k-mesh is 2×2 shifted for structures and 2×2 shifted for energies, which are extrapolated from a Gaussian smearing of 0.2 eV. Each energy had a search for lower electronic states. rev-vdW-DF2's also tested for a magnet, and the other methods have spin only where it found one. Free molecules and solids were relaxed in rev-vdW-DF2 too, in cells and meshes of their own, and each method has one cutoff for them and the slab. Atoms count as bonded within 1.22 times the sum of their covalent radii plus 0.1 Å, and hollows of different stacking aren't told apart. Wavenumbers are with the slab held still, so by the reduced mass the stretch of a bond to one of its atoms is too low, by up to about half where that atom is much the lighter.", "search": "The learned potential PET-MAD relaxed 112 starts, which were made by docking it at random sites. It then tried 96 changes to the lowest. Another learned potential relaxed 144 more starts. DFT relaxed 4 of the proposed structures.", "known_errors": ["Against 9 binding energies of H, O and small molecules on Ru, Rh and Ir, derived from measurements, the mean absolute error was 0.33 eV (29% of the mean size) in rev-vdW-DF2, 0.49 (43%) in r²SCAN+rVV10, 0.33 (29%) in optB88-vdW and 0.29 (25%) in RPBE. In rev-vdW-DF2, all of them were too strong. RPBE's error is mostly that of NH₃ and two alkanes, which it binds too weakly or not at all. In rev-vdW-DF2, 7 differences between them of over 0.2 eV (0.61 on average) were 25% off, and 100% had the right sign. So rev-vdW-DF2 missed our pass mark (0.2 eV and 25%, with differences under 50% off and 85% right in sign). Trends between faces are barely tested. No measured case had a halogen, a precursor or a large ligand, or was on Mo or a compound.", "In all 26 whole reactions that were checked against tabulated enthalpies (of metal halides, carbonyls and RuO₄), all four methods put the way from the gaseous precursor to the film too far uphill, by a mean 1.6 to 1.9 eV a molecule (47% to 57% of the mean size). Their spread doesn't show this error, and how it's shared among the steps is unknown.", "A random 75 early fragments were searched again, about three times as hard and from another seed. In rev-vdW-DF2 that found a state over 0.1 eV lower (3% of a mean formation energy) in 6 of them, by at most 0.8 eV. The larger ones among them had had about 50 to 65 starts on PET-MAD, where later ones have 112."], "first_starts_that_became_something_else_on_PET-MAD": {"Rh(CH2CHCH2)(CH2CHCH)* + CH2CHCH2*": 14, "Rh(CH2CHCH2)2(CH2CHC)* + H*": 4, "Rh(CH2CHCH2)2* + CH2CHCH*": 3, "Rh(CH2CHCH2)2(CH2CCH)* + H*": 2, "others": 4}, "formation_energy_eV": {"reaction": "Rh(solid) + 9 CH4(g) → Rh(CH2CHCH2)2(CH2CHCH)* + 11 H2(g)", "rev-vdW-DF2": 6.13, "r²SCAN+rVV10": 6.54, "optB88-vdW": 6.27, "RPBE": 9.88, "range": "3.75 eV, 52% of their mean size (0.41 eV without RPBE)", "signs": "agree"}, "in_rev-vdW-DF2": {"bonded": "Rh to 5 Rh; C to 2 Rh (×3); H to 1 Rh (×2); C to 1 Rh (×3)", "bonds_to_the_slab_Å": {"Rh1–Rh(s)": [2.67, 2.74, 2.74, 2.79, 2.83], "C2–Rh(s)": [2.12, 2.46], "H3–Rh(s)": [1.95], "C13–Rh(s)": [2.18], "C15–Rh(s)": [2.15], "C18–Rh(s)": [2.07, 2.38], "C20–Rh(s)": [2.16], "C22–Rh(s)": [2.2, 2.31], "H24–Rh(s)": [1.93]}, "own_bonds_Å": {"C2–H3": 1.15, "Rh1–C5": 2.24, "C2–C5": 1.47, "Rh1–C7": 2.19, "C5–C7": 1.41, "Rh1–C10": 2.17, "C10–C13": 1.46, "C13–C15": 1.42, "Rh1–C18": 2.21, "C18–C20": 1.46, "C20–C22": 1.44, "C22–H24": 1.14}, "bader_charge_e": -0.42, "bader_charges_e": {"Rh1": 0.31, "C2": -0.16, "C5": -0.06, "C7": -0.07, "C10": -0.08, "C13": -0.08, "C15": -0.11, "C18": -0.29, "C20": -0.07, "C22": -0.19}, "work_function_eV": {"clean": 5.14, "with_it": 4.45}, "d_band_centre_of_the_bonded_atoms_when_clean_eV": -1.72, "largest_move_of_a_slab_atom_Å": 0.12, "wavenumbers_cm-1": "68 85 104 120 127 140 143 147 182 188 239 285 322 333 336 343 387 399 412 422 432 473 490 509 631 689 706 718 722 753 838 855 883 891 911 918 928 931 942 965 982 1007 1049 1084 1124 1143 1151 1171 1200 1221 1312 1325 1350 1359 1396 1423 1446 1473 2409 2475 2619 2898 2905 2959 2967 3003 3003 3034 3044 3057 3082 3116", "poses_and_their_eV_above_it_on_the_structures_mesh": [["Rh to 5 Rh; C to 2 Rh (×3); H to 1 Rh (×2); C to 1 Rh (×3)", 0.0], ["Rh to 5 Rh; C to 1 Rh (×5); H to 1 Rh (×2); C to 2 Rh", 0.1], ["Rh to 5 Rh; C to 1 Rh (×5); C to 2 Rh (×2); H to 1 Rh", 0.13], ["Rh to 5 Rh; C to 1 Rh (×7)", 0.55]], "structure_Å": "Rh1 0.00 0.00 0.99; C2 -0.98 -2.72 1.76; H3 -0.86 -3.86 1.82; H4 -1.66 -2.44 2.59; C5 0.34 -2.07 1.77; H6 1.07 -2.57 1.11; C7 0.86 -1.12 2.66; H8 0.35 -0.89 3.60; H9 1.94 -0.99 2.68; C10 -1.11 0.85 2.65; H11 -1.41 -0.02 3.25; H12 -0.37 1.47 3.18; C13 -2.27 1.58 2.16; H14 -2.21 2.68 2.14; C15 -3.55 0.97 2.02; H16 -4.45 1.59 2.01; H17 -3.69 -0.05 2.39; C18 1.62 1.49 1.07; H19 0.88 2.34 1.17; C20 2.83 1.74 1.84; H21 2.82 2.59 2.54; C22 4.00 0.89 1.84; H23 4.80 1.13 2.54; H24 3.78 -0.23 1.82; Rh(s) -0.33 1.33 -1.38; Rh(s) 0.23 -1.31 -1.41; Rh(s) 2.05 0.45 -0.66; Rh(s) -2.54 0.89 0.11; Rh(s) -1.93 -1.80 0.10; Rh(s) -1.41 -4.42 0.03; Rh(s) 1.55 3.10 -0.67; Rh(s) 3.99 2.20 0.08; Rh(s) 4.51 -0.48 0.05"}, "run_times": ["a search for a fragment's poses with the learned potential PET-MAD (144 atoms): 2,005 s on 16 vCPUs (Intel Xeon).", "relaxations with a learned potential, and not DFT (144 atoms): 31 s on one shared H100.", "rev-vdW-DF2 relaxation of a slab, 5 runs (120 to 144 atoms): 124 to 550 s each on 16 vCPUs (AMD EPYC).", "rev-vdW-DF2 single point on a slab, with a search for lower electronic states, 3 runs (120 to 144 atoms): 351 to 678 s each on 16 vCPUs (AMD EPYC, Intel Xeon).", "r²SCAN+rVV10 single point on a slab, with a search for lower electronic states, 2 runs (120 to 144 atoms): 290 to 295 s each on 16 vCPUs (AMD EPYC).", "optB88-vdW single point on a slab, with a search for lower electronic states, 2 runs (120 to 144 atoms): 85 to 143 s each on 16 vCPUs (AMD EPYC).", "RPBE single point on a slab, with a search for lower electronic states, 2 runs (120 to 144 atoms): 82 to 174 s each on 16 vCPUs (AMD EPYC, Intel Xeon).", "rev-vdW-DF2 force constants of an adsorbate by finite differences in the DFT code, 4 runs (144 atoms): 1,674 to 8,779 s each on 16 vCPUs (AMD EPYC, Intel Xeon)."]}